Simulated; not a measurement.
{"formula": "RbGeH2", "space_group": "C2", "property": "orbital make-up of the electronic states", "method": {"name": "r²SCAN+rVV10, with Löwdin's projections of the states", "program": "our DFT code", "known_error": "In our tests on 61 crystals, our DFT code and VASP agreed within 0.05 eV on a centre and 1 point on a share nine times in ten, but another choice of orbitals often changes a share by 10 to 60% of itself, and typically moves a centre by 0.1 eV, or by 0.3 for an early metal's d and 0.7 for a metal's p."}, "notes": ["Our DFT code projects the states on free atoms' orbitals, made orthogonal by Löwdin's method, and our own script averages over energy, so counts and shares are approximate.", "A shell's centre is the mean energy of the middle 80% of its filled states, over all its element's atoms, and its marks are the means around their 10% and 90% points. Its count includes its share of the bonds, so a formally empty shell has one too.", "Energies are from the valence-band top, and states are counted down to −12 eV, or −17 for Rb 4p, Ge 4s and Ge 4p. A shell may have gaps between its marks, so its centre is a mean and needn't be a level. Weight in a distant band can pull a mark far out, and the centre too.", "The shares of the highest filled and the lowest empty state are means over any states that are degenerate with them. Those within 0.3 eV can differ, since a flatter band nearby can outweigh that state.", "These states are calculated without spin–orbit coupling, which would split Rb 4p.", "The remaining notes are on the crystal's structure and ground state.", "The gap in r²SCAN+rVV10 is typically 20 to 30% too narrow, by our tests."], "caution": "Some of these results are doubtful; see the notes after them.", "structure": {"cell": {"a": 11.69, "b": 5.355, "c": 8.055, "beta": 131.05}, "sites": [["Rb", "4c", 0.2415, 0, 0.2436], ["Ge", "4c", -0.005, 0.4795, 0.8376], ["H", "4c", 0.013, 0.7692, 0.8089], ["H", "4c", 0.186, 0.4973, 0.3409]], "relaxed_in": "r²SCAN+rVV10", "starting_structure": "a calculated one from the Alexandria database"}, "values": {"filled_shells": {"Rb 4p": {"electrons_per_atom": 6.0, "centre_eV": -11.26, "lower_mark_eV": -11.4, "upper_mark_eV": -11.0}, "Ge 4s": {"electrons_per_atom": 1.5, "centre_eV": -7.22, "lower_mark_eV": -9.6, "upper_mark_eV": -0.9}, "Ge 4p": {"electrons_per_atom": 3.0, "centre_eV": -1.92, "lower_mark_eV": -5.0, "upper_mark_eV": -0.2}, "H 1s": {"electrons_per_atom": 1.1, "centre_eV": -4.36, "lower_mark_eV": -8.9, "upper_mark_eV": -1.7}}, "shares_within_0.3_eV_of_the_valence_band_top_percent": {"Ge 4p": 83, "Ge 4s": 7, "H 1s": 1, "the rest": 8}, "shares_within_0.3_eV_of_the_conduction_band_bottom_percent": {"Ge 4p": 23, "Ge 4s": 18, "H 1s": 3, "the rest": 56}, "shares_of_the_highest_filled_state_percent": {"Ge 4p": 87, "Ge 4s": 9, "H 1s": 1, "the rest": 3}, "shares_of_the_lowest_empty_state_percent": {"Ge 4p": 20, "Ge 4s": 20, "H 1s": 2, "the rest": 58}}, "ground_state": {"method": "r²SCAN+rVV10", "program": "our DFT code", "energy_above_hull_meV_per_atom": 23, "magnetic_order": "none"}, "notes_on_the_results": {"notes": ["The highest energy at which Rb 4p holds most of the states is −11.14 eV, and the next band begins 1.60 eV above that.", "The rest of the states lies in shells that aren't named, such as most elements' outer s, or in no orbital, as between the atoms. At the conduction-band bottom it is so large that the named shells are a poor description. Most metals' empty p shells aren't projected on, so their neighbours' counts and shares take in part of that weight."]}, "run_times": {"this_property": ["Our DFT code, r²SCAN+rVV10 single point with density of states (8 atoms, 6×6×6 k-mesh, 12×12×12 k-mesh for the density of states): 56 s on 16 vCPUs (Intel Xeon)."]}}